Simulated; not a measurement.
{"formula": "LaCuPb", "space_group": "P6_3/mmc", "property": "electric field gradients and quadrupole couplings", "method": {"name": "r²SCAN", "program": "dft", "known_error": "In our tests on 74 crystals, 83 quadrupole couplings of various elements lay typically 10% from the measured ones, and within 25% four times in five, though small ones can be far off."}, "notes": ["The gradients are for atoms at rest. Vzz is the tensor's principal value of largest size. A coupling is the size of eQVzz/h, for the isotope's tabulated quadrupole moment Q (Stone, IAEA, INDC(NDS)-0833, 2021).", "Spin–orbit coupling is left out, which can move the gradients at and beside Pb. In our tests it moved some heavy elements' by next to nothing, and Bi's in Bi₂Se₃ by over half.", "We haven't compared a gradient at Pb with measurement, so the known error doesn't cover it.", "The remaining notes are on the crystal's structure and ground state.", "A real form can lie above another if it is made at high pressure or temperature. DFT can also misrank two forms, as r²SCAN puts rutile above anatase, and hcp Co above bcc."], "caution": "Some of these results are doubtful; see the notes after them.", "values": {"sites": {"La": {"Vzz_1e21_V_per_m2": -0.53, "asymmetry": 0.0, "isotope": "139La", "quadrupole_coupling_size_MHz": 2.63, "highest_NQR_line_MHz": 0.563}, "Cu": {"Vzz_1e21_V_per_m2": 5.59, "asymmetry": 0.0, "Vzz_axis": "along c", "isotope": "63Cu", "quadrupole_coupling_size_MHz": 29.8, "highest_NQR_line_MHz": 14.9}, "Pb": {"Vzz_1e21_V_per_m2": -6.9, "asymmetry": 0.0}}}, "structure": {"cell": {"a": 4.641, "c": 8.328}, "sites": [["La", "2a", 0, 0, 0], ["Cu", "2c", "1/3", "2/3", 0.25], ["Pb", "2d", "1/3", "2/3", 0.75]], "relaxed_in": "r²SCAN", "starting_structure": "a calculated one from the Materials Project"}, "ground_state": {"method": "r²SCAN", "program": "dft", "energy_above_hull_meV_per_atom": 33, "magnetic_order": "none"}, "notes_on_the_results": {"notes": ["By Löwdin's projections, Cu's d orbitals hold 9.76 electrons, and dxy + dx²−y² − (dxz + dyz)/2 − dz² is −0.04, with z along the axis of Vzz. These counts move charge from anions to cations, so they compare only between sites with like neighbours, and to about 0.03 electron. A positive imbalance makes Vzz more positive, but uneven p orbitals, which aren't counted, often outweigh it.", "At La and Pb, a coarser mesh of k-points may change the gradient by up to a quarter, or by 0.04 × 10²¹ V/m² where it is small.", "The remaining notes are on the crystal's structure and ground state.", "The crystal lies 33 meV per atom above another structure of this formula, one from Alexandria in space group F-43m.", "Spin–orbit coupling takes the ground state's density of states at the Fermi level from 0.16 to 0.19 per eV per atom."]}, "run_times": {"this_property": ["r²SCAN single point with electric field gradients, 2 runs (6 atoms): 22 s (1,568 k-points) and 36 s (3,000 k-points) on 4 vCPUs (AMD EPYC).", "r²SCAN single point (6 atoms, 726 k-points): 23 s on 4 vCPUs (AMD EPYC).", "Together these used 5.4 vCPU-minutes."]}}